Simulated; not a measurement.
{"formula": "Mo3Se4S2", "space_group": "P3m1", "property": "dielectric response", "method": {"name": "r²SCAN perturbation theory for the field, and r²SCAN+rVV10 finite displacements for the vibrations, at 0 K", "program": "dft", "known_error": "In our tests against measurements, in r²SCAN, electronic permittivities over 5, in transition metals' compounds, were typically 16% too high (12 crystals), and static ones under 20 in those compounds were 13% off (10, mostly measured at room temperature)."}, "notes": ["In our tests on crystals that have gaps under 1.5 eV and no Pb or Bi, the electronic permittivity was up to 40% off.", "The indices and the reflectance, at normal incidence, hold well below the gap and above the vibrations, and the polarisability is by Clausius and Mossotti's relation. A single permittivity is a mean over directions, and the single index and the reflectance follow from the mean electronic permittivity. The principal indices are listed lowest first, and the birefringence is their spread.", "Tensors have x along a and y in the plane of a and b, and a Born tensor is that of the atom at its site's listed position, with a row for each direction of the field. An element's sites are numbered in the structure's order.", "The listed frequencies are harmonic, at Γ and transverse, with each degenerate set given once. Stability away from Γ wasn't calculated."], "caution": "Some of these results are doubtful; see the notes after them.", "values": {"static_permittivity": 12.2, "electronic_permittivity": 12.0, "ionic_permittivity": 0.23, "refractive_index": 3.46, "principal_refractive_indices": [2.366, 3.897, 3.897], "birefringence": 1.531, "reflectance_below_the_gap": 0.305, "electronic_polarisability_Å3_per_formula_unit": 34.4, "static_permittivity_tensor": [[15.5, 0, 0], [0, 15.5, 0], [0, 0, 5.63]], "electronic_permittivity_tensor": [[15.2, 0, 0], [0, 15.2, 0], [0, 0, 5.6]], "born_charges_e": [{"site": "Mo1", "mean": -1.3, "tensor": [[-1.67, 0, 0], [0, -1.67, 0], [0, 0, -0.57]]}, {"site": "Mo2", "mean": -0.67, "tensor": [[-0.76, 0, 0], [0, -0.76, 0], [0, 0, -0.49]]}, {"site": "Mo3", "mean": -1.32, "tensor": [[-1.68, 0, 0], [0, -1.68, 0], [0, 0, -0.6]]}, {"site": "Se1", "mean": 0.65, "tensor": [[0.84, 0, 0], [0, 0.84, 0], [0, 0, 0.27]]}, {"site": "Se2", "mean": 0.66, "tensor": [[0.84, 0, 0], [0, 0.84, 0], [0, 0, 0.31]]}, {"site": "Se3", "mean": 0.64, "tensor": [[0.83, 0, 0], [0, 0.83, 0], [0, 0, 0.26]]}, {"site": "Se4", "mean": 0.65, "tensor": [[0.83, 0, 0], [0, 0.83, 0], [0, 0, 0.29]]}, {"site": "S1", "mean": 0.33, "tensor": [[0.38, 0, 0], [0, 0.38, 0], [0, 0, 0.23]]}, {"site": "S2", "mean": 0.36, "tensor": [[0.38, 0, 0], [0, 0.38, 0], [0, 0, 0.3]]}], "infrared_active_frequencies_cm-1": [5, 23, 35, 41, 170, 171, 245, 247, 275, 291, 291, 358, 359, 368, 408, 457], "permittivity_that_each_adds": [0.0, 0.0, 0.0, 0.0, 0.0, 0.0, 0.0, 0.0, 0.0, 0.07, 0.13, 0.01, 0.0, 0.02, 0.0, 0.0], "other_optical_frequencies_cm-1": [], "highest_polar_longitudinal_frequency_cm-1": 458}, "structure": {"cell": {"a": 3.258, "c": 19.924}, "sites": [["Mo", "1a", 0, 0, 0], ["Mo", "1a", 0, 0, 0.3496], ["Mo", "1b", "1/3", "2/3", 0.6691], ["Se", "1a", 0, 0, 0.5852], ["Se", "1a", 0, 0, 0.7532], ["Se", "1b", "1/3", "2/3", 0.084], ["Se", "1b", "1/3", "2/3", 0.916], ["S", "1b", "1/3", "2/3", 0.2729], ["S", "1b", "1/3", "2/3", 0.4265]], "relaxed_in": "r²SCAN+rVV10", "starting_structure": "a calculated one from the Alexandria database"}, "ground_state": {"method": "r²SCAN+rVV10", "program": "dft", "energy_above_hull_meV_per_atom": 20, "magnetic_order": "none"}, "notes_on_the_results": {"notes": ["The least direct gap is only 0.72 eV in r²SCAN+rVV10, whose gaps are usually too narrow, so the electronic permittivity and the figures that grow with it may be too large. In our tests r²SCAN's ε∞ was 7% above measurement in GaAs, but 29% in Cu₂O, whose band edge has d states.", "Of the 0.23 that the ions add to the mean permittivity, 0.13 comes from the vibration at 291 cm⁻¹ (kinetic energy 62% Mo and 38% Se), 0.07 from that at 291 cm⁻¹ (62% Mo and 38% Se) and 0.02 from that at 368 cm⁻¹ (60% S and 40% Mo). The polar vibrations' mean frequency, weighted by what each adds and taken over inverse squares, is 299 cm⁻¹. That leaves out those under 291 cm⁻¹, which together add under 0.01.", "The lowest optical vibration's kinetic energy is 49% Mo, 30% Se and 21% S, and the highest one's 60% S and 40% Mo.", "The lowest frequency is too near zero to tell whether the crystal would distort, since for such a vibration a real one under 20 cm⁻¹ can't be told from an imaginary one.", "In this method a strain lowers the structure's energy, so it is mechanically unstable, and these values are for it undistorted.", "The remaining notes are on the crystal's structure and ground state.", "The crystal lies 20 meV per atom above another structure of this formula, one from our own calculations in space group Cmcm.", "At its size, the gap in r²SCAN+rVV10 is typically 20 to 40% too narrow, by our tests, and can be under half the real one."]}, "run_times": {"this_property": ["r²SCAN+rVV10 finite-difference Γ-point phonons with their ground state (9 atoms, 288 k-points): 1.7 min on 16 vCPUs (AMD EPYC).", "r²SCAN DFPT permittivity and Born charges with their ground state (9 atoms, 288 k-points, further k-points of its own for the field's response): 33 s on 16 vCPUs (AMD EPYC).", "Together these used 36 vCPU-minutes."]}}